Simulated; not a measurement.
{"formula": "WOCl4", "space_group": "I4", "property": "the electronic and static permittivities, Born charges and optical vibrations at Γ", "method": {"name": "the dielectric response, starting from the crystal as relaxed in r²SCAN+D3", "program": "our DFT code", "run_in": "r²SCAN+D3", "as_run": ["Our DFT code calculated the response to a field and the vibrations at Γ by perturbation theory in r²SCAN+D3, for the relaxed crystal."], "by_quantity": ["birefringence: r²SCAN+D3, of the electrons alone, at long wavelengths; in size", "refractive index: r²SCAN+D3, of the electrons alone, at long wavelengths"], "in_general": "Perturbation theory gives the electronic permittivity and, except in most magnets, the Born charges. Where it can't take the ground state's functional, another stands in. Harmonic vibrations give the ions' part. Against measurements, r²SCAN's electronic permittivity was typically 5% off (HSE06's 2%), at worst 31% high or 66% low, and the top frequency 3%. Across 120 crystals, r²SCAN's static permittivity was typically 4% off below 20, and 21% above. Our DFT code gives the electrons' response and force constants. A repeat uses VASP. Our own scripts take slopes where runs give only forces or Berry phases, impose symmetry and sum rules, find the modes, and apply Gonze and Lee's formulas."}, "notes": ["Our DFT code calculated the response to a field and the vibrations at Γ by perturbation theory in r²SCAN+D3, for the relaxed crystal."], "caution": "Some of these results are doubtful; see the notes after them.", "values": {"electronic_permittivity": 4.02, "static_permittivity": 5.8, "refractive_index": 2.005, "birefringence": 0.1, "lowest_optical_vibration_at_Γ_in_cm⁻¹": 79, "highest_vibration_at_Γ_without_the_longitudinal_shift_in_cm⁻¹": 826, "highest_vibration_at_Γ_with_the_longitudinal_shift_in_cm⁻¹": 921}, "structure": {"cell": {"a": 8.488, "c": 3.913}, "sites": [["W", "2a", 0, 0, 0], ["O", "2a", 0, 0, 0.4418], ["Cl", "8c", 0.069, 0.7413, 0.9245]], "relaxed_in": "r²SCAN+D3", "starting_structure": "a measured one from the Crystallography Open Database"}, "notes_on_the_results": {"notes": ["Electronic permittivity ε∞, with the ions held: 4.15 in the plane of a and b and 3.76 along c, with a mean of 4.02. Well below the gap and above the vibrations, the mean gives a refractive index of 2.005, and the birefringence is 0.100, with the lower index for a field along c.", "Born charges in e, as means over directions: W +5.88, O −2.08 (principal values −5.06, −0.59 and −0.59), Cl −0.95 (principal values −2.12, −0.44 and −0.29). For a shift and a field along c they are +6.27, −5.06 and −0.30.", "Static permittivity, with the ions free and the cell held: 6.01 in the plane of a and b and 5.24 along c, with a mean of 5.75. Of the 1.73 that the ions add to the mean, 0.53 comes from the vibration at 336 cm⁻¹ (kinetic energy 64% O, 22% W and 14% Cl), 0.32 from that at 144 cm⁻¹ (85% Cl and 13% W) and 0.31 from that at 364 cm⁻¹ (67% Cl and 27% O). The polar vibrations' mean frequency, weighted by what each adds and taken over inverse squares, is 236 cm⁻¹. That leaves out those under 144 cm⁻¹, which together add only 0.08.", "Optical vibrations at Γ, without the longitudinal shift, in cm⁻¹: 79*, 112, 130* (×2), 144* (×2), 167*, 219, 327, 336* (×2), 364* (×2), 398*, 826*. Those marked * are infrared-active. The lowest one's kinetic energy is 100% Cl, and the highest one's 94% O. With the field that a long polar wave brings, the highest frequency in any direction is 921 cm⁻¹."], "on_the_method": {"caveats": ["D3's coefficients change steeply with this crystal's size, which may have given it a false cell, energy, modulus or magnetic order."]}}, "run_times": {"this_calculation": ["Our DFT code, r²SCAN+D3 DFPT Γ-point phonons, permittivity and Born charges with their ground state (6 atoms, 160 k-points, further k-points of its own for the field's response): 16 s on 16 vCPUs (AMD EPYC)."]}}